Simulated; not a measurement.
{"formula": "CdAl2Br8", "space_group": "C2/m", "property": "orbital make-up of the electronic states", "method": {"name": "r²SCAN+rVV10, with Löwdin's projections of the states", "program": "our DFT code", "known_error": "In our tests on 61 crystals, our DFT code and VASP agreed within 0.05 eV on a centre and 1 point on a share nine times in ten, but another choice of orbitals often changes a share by 10 to 60% of itself, and typically moves a centre by 0.1 eV, or by 0.3 for an early metal's d and 0.7 for a metal's p."}, "notes": ["Our DFT code projects the states on free atoms' orbitals, made orthogonal by Löwdin's method, and our own script averages over energy, so counts and shares are approximate.", "A shell's centre is the mean energy of the middle 80% of its filled states, over all its element's atoms, and its marks are the means around their 10% and 90% points. Its count includes its share of the bonds, so a formally empty shell has one too.", "In our tests against measurement (in arXiv:1505.05245 and arXiv:2007.11150), r²SCAN put the d states of Zn and Cd 1.6 to 3.2 eV too high.", "Energies are from the valence-band top, and states are counted down to −17 eV. A shell may have gaps between its marks, so its centre is a mean and needn't be a level. Weight in a distant band can pull a mark far out, and the centre too.", "The shares of the highest filled and the lowest empty state are means over any states that are degenerate with them. Those within 0.3 eV can differ, since a flatter band nearby can outweigh that state.", "These states are calculated without spin–orbit coupling, which would split Br 4p.", "The remaining notes are on the crystal's structure and ground state.", "The gap of a halide in r²SCAN+rVV10 is typically 25 to 35% too narrow, by our tests."], "caution": "Some of these results are doubtful; see the notes after them.", "structure": {"cell": {"a": 13.517, "b": 8.039, "c": 6.379, "beta": 93.79}, "sites": [["Cd", "2a", 0, 0, 0], ["Al", "4i", 0.1791, 0, 0.6281], ["Br", "4i", 0.1763, 0, 0.2633], ["Br", "4i", 0.3402, 0, 0.7486], ["Br", "8j", 0.0906, 0.2275, 0.75]], "relaxed_in": "r²SCAN+rVV10", "starting_structure": "a calculated one from the Alexandria database"}, "values": {"filled_shells": {"Cd 4d": {"electrons_per_atom": 10.0, "centre_eV": -7.37, "lower_mark_eV": -7.5, "upper_mark_eV": -7.2}, "Al 3p": {"electrons_per_atom": 1.6, "centre_eV": null, "lower_mark_eV": null, "upper_mark_eV": -1.8}, "Br 4p": {"electrons_per_atom": 5.4, "centre_eV": -1.55, "lower_mark_eV": -3.7, "upper_mark_eV": -0.3}}, "shares_within_0.3_eV_of_the_valence_band_top_percent": {"Br 4p": 98, "Al 3p": 1, "the rest": 1}, "shares_within_0.3_eV_of_the_conduction_band_bottom_percent": {"Br 4p": 25, "Al 3p": 4, "the rest": 71}, "shares_of_the_highest_filled_state_percent": {"Br 4p": 99}, "shares_of_the_lowest_empty_state_percent": {"Br 4p": 23, "Al 3p": 3, "the rest": 74}}, "ground_state": {"method": "r²SCAN+rVV10", "program": "our DFT code", "energy_above_hull_meV_per_atom": 7, "magnetic_order": "none"}, "notes_on_the_results": {"notes": ["Part of Al 3p lies far down, among the s bands, which pull its lower mark down to −14.1 eV, and can pull its centre too, which comes out at −6.59 eV, so neither is given as a value.", "The rest of the states lies in shells that aren't named, such as most elements' outer s, or in no orbital, as between the atoms. At the conduction-band bottom it is so large that the named shells are a poor description. Most metals' empty p shells aren't projected on, so their neighbours' counts and shares take in part of that weight.", "The remaining notes are on the crystal's structure and ground state.", "The crystal's relaxation moved far from the starting structure.", "The crystal lies 7 meV per atom above another structure of this formula, one from the Materials Project in space group Pc."]}, "run_times": {"this_property": ["Our DFT code, r²SCAN+rVV10 single point with density of states (11 atoms, 4×4×4 k-mesh, 576-point k-mesh for the density of states): 35 s on 16 vCPUs (Intel Xeon)."]}}